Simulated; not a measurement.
{"formula": "Tl2CoI4", "space_group": "P2_1/m", "property": "electric field gradients and quadrupole couplings", "method": {"name": "r²SCAN+U+rVV10 (U = 2.3 eV on Co)", "program": "dft", "known_error": "In our tests on 74 crystals, none a known magnet or with a U, 83 quadrupole couplings lay typically 10% from the measured ones, but small ones can be far off, and in four salts with nearly degenerate d orbitals Fe's Mössbauer splittings were mostly 1.6 to 3 times too large."}, "notes": ["The gradients are for atoms at rest. Vzz is the tensor's principal value of largest size. A coupling is the size of eQVzz/h, for the isotope's tabulated quadrupole moment Q (Stone, IAEA, INDC(NDS)-0833, 2021). A site's number counts its element's sites in the structure's order.", "Spin–orbit coupling is left out, which can move the gradients at and beside Tl and I. In our tests it moved some heavy elements' by next to nothing, and Bi's in Bi₂Se₃ by over half.", "We haven't compared a gradient at Tl1 and Tl2 with measurement, so the known error doesn't cover it.", "The gradients are those of the magnetic state, whose order, uneven filling of the orbitals or slight distortion can give a site a gradient or an asymmetry that the structure's symmetry forbids. Where it makes a site's atoms differ, the largest is given. An NQR line leaves out the hyperfine field of that order, which would split it.", "The remaining notes are on the crystal's structure and ground state.", "In our tests on five chlorides and bromides, the gap in r²SCAN with a U was up to 1.5 eV too narrow.", "With spin–orbit coupling a gap in r²SCAN+U+rVV10 is usually too narrow, so it needn't be nearer the real one than the gap without.", "r²SCAN+U+rVV10 can choose the wrong magnetic order, or give one to a crystal that really has none."], "caution": "The crystal's structure or ground state is in some doubt; see the notes after the results.", "values": {"sites": {"Tl1": {"Vzz_1e21_V_per_m2": 7.98, "asymmetry": 0.6}, "Tl2": {"Vzz_1e21_V_per_m2": -4.3, "asymmetry": 0.32}, "Co": {"Vzz_1e21_V_per_m2": 1.27, "asymmetry": 0.25, "isotope": "59Co", "quadrupole_coupling_size_MHz": 12.9, "highest_NQR_line_MHz": 2.74}, "I1": {"Vzz_1e21_V_per_m2": 26.8, "asymmetry": 0.15, "Vzz_axis": "towards a neighbouring Co", "isotope": "127I", "quadrupole_coupling_size_MHz": 445, "highest_NQR_line_MHz": 133}, "I2": {"Vzz_1e21_V_per_m2": 26.6, "asymmetry": 0.3, "Vzz_axis": "towards a neighbouring Co", "isotope": "127I", "quadrupole_coupling_size_MHz": 442, "highest_NQR_line_MHz": 130}, "I3": {"Vzz_1e21_V_per_m2": 14.3, "asymmetry": 0.04, "Vzz_axis": "towards a neighbouring Co", "isotope": "127I", "quadrupole_coupling_size_MHz": 238, "highest_NQR_line_MHz": 71.3}}}, "structure": {"cell": {"a": 7.629, "b": 7.875, "c": 9.473, "beta": 108.18}, "sites": [["Tl", "2e", 0.2248, 0.25, 0.0511], ["Tl", "2e", 0.2576, 0.25, 0.5709], ["Co", "2e", 0.7865, 0.25, 0.2036], ["I", "2e", 0.5816, 0.25, 0.3775], ["I", "2e", 0.603, 0.25, 0.9209], ["I", "4f", 0.0137, 0.5054, 0.2672]], "relaxed_in": "r²SCAN+U+rVV10 (U = 2.3 eV on Co)", "starting_structure": "a calculated one from the Materials Project"}, "ground_state": {"method": "r²SCAN+U+rVV10", "program": "dft", "energy_above_hull_meV_per_atom": 0, "magnetic_order": "antiferromagnetic"}, "notes_on_the_results": {"notes": ["By Löwdin's projections, I1's p orbital along the axis of Vzz holds 1.69 electrons, and the two across it 1.85 each on average; I2's p orbital along the axis of Vzz holds 1.69 electrons, and the two across it 1.85 each on average; I3's p orbital along the axis of Vzz holds 1.75 electrons, and the two across it 1.78 each on average. These counts move charge from anions to cations, so they compare only between sites with like neighbours, and to about 0.03 electron. In our tests an imbalance of under 0.2 electron followed the gradient poorly.", "The remaining notes are on the crystal's structure and ground state.", "The electrons with a U may settle in several states, and this is the lowest that a search found in this cell.", "The ground state's band edges weren't searched for again with spin–orbit coupling, so its gap with that may be too wide."]}, "run_times": {"this_property": ["r²SCAN+U+rVV10 single point with electric field gradients (28 atoms, 36 k-points, spin-polarised): 99 s on 16 vCPUs (Intel Xeon).", "r²SCAN+U+rVV10 single point (28 atoms, 36 k-points, spin-polarised): 79 s on 16 vCPUs (AMD EPYC).", "Together these used 47 vCPU-minutes."]}}